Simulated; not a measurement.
{"formula": "NaYRuH6", "space_group": "F-43m", "property": "point defect", "of": {"defect": "Y on Ru's site"}, "method": {"name": "HSE06 supercell at one k-point, with the atoms held where r²SCAN left them after a search in PBEsol, and corrected for its size", "program": "VASP 6.6.1, with our DFT code for the band gap and the permittivities, and pydefect 0.10.1 for the correction"}, "notes": ["Charges from +1 to −1 were calculated, in a supercell of 72 atoms whose images lie 9.9 Å apart. There, at one mean-value k-point, away from Γ, VASP relaxed twelve defect structures with PBEsol, and then, with r²SCAN, the best at each charge that the defect held. A relaxation stops, often at its first step in the second functional, once it is predicted to gain under 4 meV more in the first or 8 meV in the second, and that gain is counted. One that runs out of steps may have up to 50 meV left. The size correction (after Kumagai and Oba) uses a static permittivity of 11.8.", "Only the nearest neighbours are listed, so longer bonds may be left out.", "In such a compound of Ru, HSE06's gap may be too wide as well as too narrow, and the levels' depths err with it.", "The remaining notes are on the crystal's structure and ground state.", "The gap in r²SCAN is typically 20 to 30% too narrow, by our tests."], "caution": "Some of these results are doubtful; see the notes after them.", "values": {"host_band_gap_eV": 3.95, "stable_charges": [1, 0], "further_charges_may_be_stable": true, "transition_levels": [{"charges": "+1/0", "above_valence_band_eV": 3.27, "below_conduction_band_eV": 0.67}]}, "structure": {"cell": {"a": 6.994}, "sites": [["Na", "4a", 0, 0, 0], ["Y", "4b", 0.5, 0.5, 0.5], ["Ru", "4c", 0.25, 0.25, 0.25], ["H", "24g", 0.0075, 0.25, 0.25]], "relaxed_in": "r²SCAN", "starting_structure": "a calculated one, made by putting other elements into a structure from the Materials Project or the Crystallography Open Database and relaxing it with the learned potential PET-OMat"}, "ground_state": {"method": "r²SCAN", "program": "our DFT code", "energy_above_hull_meV_per_atom": 0, "magnetic_order": "none"}, "notes_on_the_results": {"notes": ["VASP then ran HSE06 on three of the defect's structures and on the perfect cell, with the atoms held. Those are the states that were stable in r²SCAN or might become so, and the hybrid hasn't tested any other charge. The valence-band top is the perfect cell's highest level, moved by r²SCAN's step from its k-point to the true top, and the gap of 3.9 eV is HSE06's by our DFT code.", "As the Fermi level rises through the gap, the defect's charge goes from +1 to 0. (+1/0) lies 3.27 eV above the valence-band top and 0.67 eV below the conduction-band bottom. No negative state was found to be stable in the gap (but no starting structure put a second electron into the first one's distortion).", "Counting from the valence-band top, the study from r²SCAN's energies, in the same gap, has (+1/0) at 3.24 eV. That study's energy at a charge of 0 isn't plain r²SCAN's, whose self-interaction tends to spread a carrier. The trapped electron's energy is taken from its orbital, as calculated in the same structure without that carrier.", "At a charge of +1, it has 6 H at 1.97 to 2.12 Å, where Ru had 6 H at 1.70 Å, and lies 0.9 Å off the site, and one Na atom has moved 0.8 Å away from the defect's site. At a charge of 0, with one unpaired electron and 66% of the atoms' spin on two Y, it has 6 H at 1.99 to 2.10 Å, where Ru had 6 H at 1.70 Å, and lies 0.5 Å off the site, and 3 H atoms have moved 0.6 to 0.8 Å away from the defect's site.", "With self-interaction taken out, the study in r²SCAN traps an electron 0.71 eV from the conduction-band bottom, at a charge of 0. Methods can differ by half an eV or more on such a carrier, even on one structure.", "At a charge of −1 the extra electrons spread widely from each of the search's usual starting structures that settled in PBEsol, whose conduction band lies too low. So four distorted starting structures were relaxed again at a k-point where that band lies 0.33 eV higher. The lowest structure that kept those electrons localised wasn't the best at that charge back at the usual k-point. A DX centre isn't ruled out."], "on_the_method": {"known_error": "This sort of defect wasn't checked systematically, but donors' levels deeper than 0.1 eV were 0.3 eV from measured ones on average, and anion vacancies' 0.5 eV."}}, "run_times": {"this_property": ["Our DFT code, r²SCAN single point (9 atoms, 5×5×5 k-mesh): 5 s on 4 vCPUs (Intel Xeon).", "Our DFT code, HSE06 single point with band energies (9 atoms, 5×5×5 k-mesh, bands at 3 k-points): 11 s on 16 vCPUs (Intel Xeon).", "Our DFT code, r²SCAN single point with band energies (9 atoms, 6×6×6 k-mesh, bands at 4 k-points): 8 s on 4 vCPUs (Intel Xeon).", "Our DFT code, r²SCAN DFPT Γ-point phonons, permittivity and Born charges with their ground state (9 atoms, 6×6×6 k-mesh, further k-points of its own for the field's response): 20 s on 16 vCPUs (Intel Xeon).", "pydefect, finite-size charge corrections, 17 runs: 1 to 3 s each on 4 vCPUs (AMD EPYC), summing to 41 s.", "Its runs, timed or not, include those on the perfect crystal, and the semilocal search for the defect's structures."]}}